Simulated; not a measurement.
{"material": "amorphous SiO₂/largely crystalline HfO₂ with an oxide layer of Y", "family": "dipole layers between amorphous silica and largely crystalline hafnia", "design": {"dopant": "Y", "codopant": null, "share": 50}, "added_cations_1e14_per_cm2": {"Y": 7.26}, "method": "Learned potentials made this structure. NEP89 quenched the two films, and PET-MAD relaxed them, and then, with every mass set to 25 u, melted the middle of the stack at 5000 K, held it at 3200 K for 4.5 ps, cooled it to 1400 K in 9 ps and then to 100 K, and relaxed it. r²SCAN at 500 eV (PAW, Γ point, dipole correction) then relaxed it for up to 12 steps, towards 0.12 eV/Å. Atoms tagged 0 stayed where the potentials put them, and those tagged 2 moved as one body. The undoped stacks' and crystalline oxides' values were calculated beforehand in the DFT code, with the same PAW files. A threshold shift is the vacuum step of a blank, which is the same stack with a layer of HfO₂, less this stack's.", "check_against_measurements": "This method missed its check: for six elements, differences between mean shifts were 0.32 V off, where 0.25 was allowed and predicting no change gives 0.44. That supports a large change's direction, and not its size. The other quantities are unchecked. Measured with Y alone, in other stacks: −0.14 V for 0.1 nm of its oxide, and −0.22 V for 0.7 nm (Zheng et al., IEEE Transactions on Electron Devices, 2022).", "limits": "There is no silicon channel, gate metal or fixed charge, and the layer was put at the interface by hand. The potentials have no explicit long-range electrostatics. PET-MAD's energies favour large dipoles more than r²SCAN's do, so it probably exaggerates differences between layers. The slab's free faces can set its gap. The melt's height is fixed by an assumed volume for each oxide, which the added thickness mostly repeats.", "note": "This is one small glass. Its step scatters from glass to glass by 0.6 to 1.2 V, depending on the layer, so only the mean of many is a prediction. A state's shares are as the DFT code divides it among the atoms, and another division would give other shares.", "zero_of_the_shifts": "The blank only adds HfO₂ to HfO₂, which should shift nothing, yet its vacuum step lies 0.26 ± 0.05 V from that of the stack with no layer, for an unknown cause. So the zero of these shifts is unsure by about that much, and those from the blank were mostly more negative than the measured ones.", "threshold_shift_of_all_cells_V": {"mean": -0.468, "standard_error": 0.07, "cells": 128, "mean_from_the_stack_with_no_layer": -0.203}, "r2SCAN": {"vacuum_step_hafnia_less_silica_eV": -0.903, "slab_gap_eV": 4.476, "highest_filled_state_shares": {"O": 0.94, "Si": 0.0, "Hf": 0.03, "Y": 0.03}, "lowest_empty_state_shares": {"O": 0.42, "Si": 0.01, "Hf": 0.56, "Y": 0.02}, "threshold_shift_V": -0.199, "largest_force_left_eV_per_angstrom": 0.113, "dopants": {"Y": {"effective_coordination_number": 5.43, "oxygen_bond_angstrom": 2.261, "share_of_its_oxygens_on_Si": 0.48, "share_of_its_oxygens_on_Hf": 0.58}}, "Si_O_Si_bridges": 41, "oxygens_on_one_Si": 14, "O_O_bonds": 0}, "structure_from_the_learned_potentials": {"cell_angstrom": [10.5, 10.5, 29.0], "elements": "O Si O Si O O Si Si O Si O Si O O O O Si O O O O Si Si O O O Si O O O O O Si O O O O Si O O O O Si O O Si Si Si O O O Si O O Si O O O O O O Si Si O O O O O Si Si Si Si O O O O O Hf O Hf O Hf O O O O Hf O O O Hf O O O Hf Hf O O O O O Hf O O O Hf O O O O O Hf Hf Hf Hf Hf Hf O O Hf O O O O Hf Hf O Hf O O Hf O Hf O O O O Hf Hf Hf O O O O O O O O O Y Y O O Y Y Y O Y O O O Y Y O", "tags": "11000111100000111010100001100110101010001001010000001100100111111111110012121112111122121221121111122122122212211212212221221212222211112212121111111111111111111111", "positions_angstrom": [[0.925, 4.765, 11.732], [6.831, 2.124, 12.881], [5.775, 4.204, 5.523], [0.482, 7.724, 6.166], [7.397, 4.171, 7.533], [2.882, 3.935, 9.988], [6.343, 1.111, 10.367], [3.029, 9.441, 14.752], [6.991, 3.482, 12.008], [7.151, 4.893, 6.086], [1.87, 5.605, 8.402], [2.647, 4.184, 8.412], [4.549, 8.046, 6.424], [10.038, 4.964, 7.398], [6.924, 2.428, 9.592], [6.205, 5.851, 11.034], [5.879, 6.986, 9.902], [0.224, 9.252, 5.622], [7.305, 7.814, 9.882], [6.677, 8.81, 7.537], [5.345, 2.122, 13.506], [1.114, 0.074, 6.074], [10.056, 5.0, 5.766], [2.691, 8.866, 8.327], [0.391, 0.531, 7.443], [2.405, 3.762, 15.693], [2.131, 3.717, 11.403], [0.072, 7.45, 7.742], [1.223, 1.496, 5.293], [10.069, 6.048, 9.85], [0.322, 9.586, 12.383], [8.544, 4.627, 5.262], [3.046, 8.574, 9.937], [0.797, 4.043, 5.286], [1.453, 2.202, 11.17], [3.434, 2.932, 5.577], [6.772, 10.303, 9.566], [5.918, 7.465, 7.055], [4.088, 4.281, 7.676], [10.306, 6.548, 5.284], [4.321, 8.6, 15.245], [8.363, 1.619, 7.628], [0.286, 5.98, 8.422], [9.716, 1.913, 12.38], [2.669, 10.062, 6.128], [7.131, 5.083, 12.167], [9.507, 0.617, 8.25], [7.537, 9.067, 8.883], [5.611, 6.534, 8.347], [2.092, 7.518, 6.114], [8.942, 9.605, 8.355], [4.738, 3.371, 6.48], [7.082, 0.914, 11.835], [9.915, 0.995, 9.784], [7.131, 2.637, 8.017], [1.788, 3.089, 7.54], [9.774, 3.49, 10.282], [5.706, 2.26, 7.25], [6.842, 6.506, 6.118], [8.781, 5.309, 12.026], [4.792, 1.267, 10.615], [10.3, 2.064, 10.906], [1.91, 5.251, 15.097], [4.531, 7.909, 10.198], [3.158, 3.487, 12.603], [2.794, 9.868, 11.03], [3.199, 0.518, 14.357], [1.882, 7.753, 10.81], [1.711, 8.924, 12.003], [9.976, 4.932, 10.987], [1.808, 2.898, 5.902], [3.081, 8.616, 6.762], [0.256, 3.061, 18.274], [1.947, 9.058, 23.734], [8.682, 10.462, 15.91], [5.448, 9.056, 23.73], [3.76, 0.165, 18.022], [10.488, 7.076, 19.538], [7.404, 2.843, 18.102], [3.698, 2.659, 23.296], [5.437, 5.674, 15.953], [3.789, 1.468, 19.586], [8.952, 2.746, 19.979], [3.733, 8.12, 17.904], [3.7, 4.128, 21.905], [7.2, 4.127, 21.914], [5.44, 4.056, 18.143], [1.956, 6.615, 23.678], [8.75, 7.659, 15.898], [0.197, 4.131, 21.917], [7.197, 2.654, 23.301], [8.99, 0.239, 19.946], [5.409, 3.033, 16.37], [8.947, 6.614, 23.685], [3.663, 6.794, 19.65], [0.071, 1.448, 19.561], [8.663, 3.934, 16.073], [2.003, 9.564, 16.026], [2.034, 5.47, 20.047], [1.951, 3.807, 23.726], [7.202, 1.402, 21.714], [3.932, 6.875, 16.213], [3.706, 6.656, 21.72], [0.19, 1.405, 21.72], [1.907, 8.018, 19.682], [5.45, 5.245, 22.202], [0.195, 9.377, 21.92], [7.201, 6.655, 21.723], [7.888, 1.964, 14.105], [3.696, 9.376, 21.913], [8.946, 3.806, 23.734], [7.074, 6.786, 19.554], [9.008, 4.164, 18.493], [3.699, 7.907, 23.307], [1.896, 9.413, 18.147], [0.197, 7.91, 23.314], [8.948, 5.246, 22.21], [1.945, 0.422, 20.052], [5.449, 1.362, 23.666], [7.198, 7.907, 23.31], [3.697, 1.401, 21.714], [5.473, 0.179, 20.069], [7.2, 9.374, 21.916], [5.449, 6.612, 23.68], [8.66, 8.96, 17.285], [0.196, 2.658, 23.304], [5.471, 2.675, 19.633], [5.449, 10.49, 22.197], [0.2, 6.657, 21.728], [8.946, 9.058, 23.738], [1.946, 10.494, 22.203], [5.445, 3.804, 23.727], [5.401, 9.384, 18.423], [6.957, 0.209, 17.944], [7.182, 5.348, 18.052], [8.845, 5.506, 20.105], [1.946, 1.366, 23.671], [8.946, 10.494, 22.204], [7.275, 1.489, 19.621], [1.951, 5.247, 22.204], [6.718, 5.36, 13.696], [8.944, 1.363, 23.677], [8.683, 7.994, 19.408], [5.424, 5.437, 20.06], [5.396, 8.014, 19.899], [10.381, 5.692, 18.13], [0.348, 1.702, 14.869], [6.747, 8.035, 17.691], [3.274, 5.829, 14.397], [9.783, 3.453, 14.22], [9.643, 0.214, 13.901], [3.203, 2.862, 18.337], [0.09, 8.534, 17.967], [1.841, 4.581, 18.033], [7.593, 5.913, 15.82], [4.685, 4.088, 14.495], [3.937, 5.536, 18.019], [3.548, 1.286, 12.274], [0.811, 0.613, 17.827], [0.497, 5.173, 14.409], [2.499, 8.653, 13.403], [2.028, 1.534, 16.198], [7.314, 1.786, 16.248], [1.971, 6.239, 16.42]]}, "structure_after_r2SCAN": {"cell_angstrom": [10.5, 10.5, 29.0], "elements": "O Si O Si O O Si Si O Si O Si O O O O Si O O O O Si Si O O O Si O O O O O Si O O O O Si O O O O Si O O Si Si Si O O O Si O O Si O O O O O O Si Si O O O O O Si Si Si Si O O O O O Hf O Hf O Hf O O O O Hf O O O Hf O O O Hf Hf O O O O O Hf O O O Hf O O O O O Hf Hf Hf Hf Hf Hf O O Hf O O O O Hf Hf O Hf O O Hf O Hf O O O O Hf Hf Hf O O O O O O O O O Y Y O O Y Y Y O Y O O O Y Y O", "tags": "11000111100000111010100001100110101010001001010000001100100111111111110012121112111122121221121111122122122212211212212221221212222211112212121111111111111111111111", "positions_angstrom": [[0.886, 4.747, 11.646], [6.716, 2.16, 12.846], [5.775, 4.204, 5.523], [0.482, 7.724, 6.166], [7.397, 4.171, 7.533], [2.863, 3.874, 9.97], [6.318, 1.103, 10.359], [2.72, 9.48, 14.684], [6.628, 3.515, 11.966], [7.151, 4.893, 6.086], [1.87, 5.605, 8.402], [2.647, 4.184, 8.412], [4.549, 8.046, 6.424], [10.038, 4.964, 7.398], [6.892, 2.426, 9.588], [6.057, 5.864, 10.964], [5.821, 7.038, 9.881], [0.224, 9.252, 5.622], [7.265, 7.832, 9.895], [6.677, 8.81, 7.537], [5.271, 1.983, 13.57], [1.114, 0.074, 6.074], [10.056, 5.0, 5.766], [2.691, 8.866, 8.327], [0.391, 0.531, 7.443], [1.317, 3.825, 15.495], [2.052, 3.667, 11.347], [0.072, 7.45, 7.742], [1.223, 1.496, 5.293], [10.035, 6.044, 9.83], [0.14, 9.574, 12.262], [8.544, 4.627, 5.262], [2.986, 8.586, 9.925], [0.797, 4.043, 5.286], [1.368, 2.165, 11.156], [3.434, 2.932, 5.577], [6.77, 10.308, 9.558], [5.918, 7.465, 7.055], [4.088, 4.281, 7.676], [10.306, 6.548, 5.284], [3.988, 8.656, 15.273], [8.363, 1.619, 7.628], [0.286, 5.98, 8.422], [9.585, 1.953, 12.362], [2.669, 10.062, 6.128], [6.993, 5.092, 12.06], [9.507, 0.617, 8.25], [7.537, 9.067, 8.883], [5.611, 6.534, 8.347], [2.092, 7.518, 6.114], [8.942, 9.605, 8.355], [4.738, 3.371, 6.48], [7.064, 0.946, 11.832], [9.877, 0.97, 9.789], [7.131, 2.637, 8.017], [1.788, 3.089, 7.54], [9.736, 3.47, 10.215], [5.706, 2.26, 7.25], [6.842, 6.506, 6.118], [8.61, 5.24, 11.858], [4.768, 1.212, 10.645], [10.21, 2.058, 10.911], [1.293, 5.373, 14.844], [4.484, 7.964, 10.188], [3.099, 3.419, 12.533], [2.656, 9.894, 10.956], [3.007, 0.547, 14.355], [1.808, 7.747, 10.748], [1.536, 8.937, 11.898], [9.909, 4.904, 10.946], [1.808, 2.898, 5.902], [3.081, 8.616, 6.762], [-0.323, 3.061, 18.097], [1.318, 8.989, 23.419], [8.083, 10.532, 15.686], [4.818, 8.987, 23.415], [3.168, 0.156, 17.695], [9.858, 7.06, 19.281], [6.784, 2.741, 17.625], [3.069, 2.59, 22.982], [5.031, 5.756, 15.662], [3.169, 1.419, 19.289], [8.257, 2.674, 19.624], [3.107, 8.058, 17.682], [3.071, 4.059, 21.591], [6.57, 4.058, 21.6], [4.91, 4.055, 17.841], [1.327, 6.546, 23.364], [8.265, 7.855, 15.653], [-0.432, 4.062, 21.603], [6.567, 2.585, 22.986], [8.36, 0.177, 19.547], [4.638, 3.09, 16.053], [8.317, 6.545, 23.371], [3.042, 6.725, 19.363], [-0.544, 1.396, 19.245], [8.375, 4.207, 16.007], [1.526, 9.51, 15.775], [1.454, 5.394, 19.754], [1.322, 3.738, 23.411], [6.572, 1.333, 21.4], [3.438, 6.826, 15.99], [3.076, 6.587, 21.405], [-0.44, 1.336, 21.405], [1.289, 7.947, 19.412], [4.821, 5.176, 21.888], [-0.434, 9.308, 21.606], [6.571, 6.586, 21.409], [7.736, 2.15, 14.091], [3.066, 9.307, 21.599], [8.316, 3.736, 23.419], [6.481, 6.743, 19.285], [8.415, 4.122, 18.146], [3.069, 7.838, 22.992], [1.274, 9.358, 17.88], [-0.432, 7.841, 22.999], [8.318, 5.177, 21.895], [1.34, 0.328, 19.752], [4.819, 1.293, 23.351], [6.568, 7.838, 22.996], [3.067, 1.332, 21.4], [4.842, 0.116, 19.748], [6.57, 9.305, 21.601], [4.819, 6.543, 23.365], [8.04, 9.062, 17.101], [-0.434, 2.589, 22.989], [4.86, 2.617, 19.256], [4.819, 10.421, 21.882], [-0.43, 6.588, 21.414], [8.316, 8.989, 23.423], [1.316, 10.425, 21.888], [4.815, 3.735, 23.412], [4.767, 9.288, 18.122], [6.294, 0.116, 17.61], [6.588, 5.302, 17.793], [8.23, 5.461, 19.804], [1.316, 1.297, 23.356], [8.316, 10.425, 21.889], [6.654, 1.446, 19.259], [1.321, 5.178, 21.889], [6.536, 5.452, 13.555], [8.314, 1.294, 23.362], [8.058, 7.977, 19.19], [4.801, 5.363, 19.741], [4.785, 7.946, 19.619], [9.781, 5.712, 17.859], [0.066, 1.521, 14.813], [6.185, 7.967, 17.43], [2.804, 5.684, 14.252], [9.637, 3.435, 14.413], [9.368, 0.179, 13.814], [2.473, 2.767, 18.045], [-0.543, 8.571, 17.759], [1.2, 4.583, 17.727], [7.222, 6.063, 15.652], [4.512, 4.229, 14.159], [3.36, 5.481, 17.674], [3.446, 1.206, 12.255], [0.259, 0.6, 17.547], [-0.051, 5.424, 14.024], [2.371, 8.702, 13.278], [1.74, 1.561, 16.12], [6.43, 1.546, 15.849], [1.416, 6.365, 16.146]]}, "run_times": ["melt and quench of 2 cells with the learned potential PET-MAD, 64 runs (164 atoms): 2,638 to 8,267 s each on 4 vCPUs (AMD EPYC, Intel Xeon).", "r²SCAN relaxation, 128 runs (164 atoms): 107 to 719 s each on 16 vCPUs (AMD EPYC, Intel Xeon).", "HSE06 single point, 4 runs (164 atoms): 399 to 619 s each on 16 vCPUs (AMD EPYC, Intel Xeon)."]}